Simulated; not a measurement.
{"series": "Be on C's site in different crystals", "what_changes": "the host, in order of its band gap", "about": "These values are gathered from the members' own records, and the series may have further members that aren't given here. A pair of members is compared in the methods that have both. The methods disagree on it if two put it in opposite orders, each by more than any stated margin, and it's otherwise too close to tell if one is within that margin. Signs are counted likewise. A percentage is null where the mean size is within the margin. Agreement between methods doesn't show that they're right.", "quantities": [{"quantity": "the donor level, at which it stops being positive, in eV below the conduction-band bottom", "methods_and_checks": ["Each member is one guest atom in a supercell at one k-point, corrected for the cell's size, and usually by a larger cell in r²SCAN, which in narrow gaps has four. With VASP its structures were searched for in PBEsol and relaxed in r²SCAN, with rVV10 where that is named. The hybrids HSE06 and DD-RSH-CAM, in our DFT code, start mainly from those and from each other's, and r²SCAN's levels are set against HSE06's band edges, so the three aren't independent. Spin–orbit coupling is left out. Where an element has several sites, members may be on different ones. A value that isn't settled is left out, and the members' own records have further doubts. On 104 measured levels r²SCAN was 14% of the gap off on average, which passed our mark. It missed on 3d metals on a site and in Ge. On 105 measured levels HSE06 was 13% of the gap off on average, which passed our mark. It missed on 3d metals on a site, on interstitials and in Ge. On 98 measured levels DD-RSH-CAM was 16% of the gap off on average, which passed our mark. It missed on 3d metals on a site, on interstitials, in Ge, on single acceptors, on interstitial hydrogen and on 3d metals. The tests of the method as it's run here weren't blind: the calculation, and our rules for which values count, were refined after results on those cases had been seen, though nothing was fitted to them. In earlier blind tests against measurement, all three passed our mark on hydrogen and missed it on single donors, and r²SCAN passed it on 3d metals and missed it on single acceptors. A level in the gap is never negative, so the tally of signs says nothing here."], "members": [{"member": "SiC (F-43m)", "r²SCAN": 0.89, "HSE06": 1.0, "DD-RSH-CAM": 1.07}, {"member": "SiC (P6_3mc)", "note": "It is (+2/0) in HSE06.", "r²SCAN": 1.91, "HSE06": 2.02, "DD-RSH-CAM": 2.08}, {"member": "C (Fd-3m)", "r²SCAN": 4.64, "HSE06": 4.86, "DD-RSH-CAM": 4.93}], "agreement": {"margin": 0.05, "all methods": {"on_each_member's_sign": {"agree": 3, "disagree": 0}, "on_each_pair's_order": {"agree": 3, "disagree": 0}}, "HSE06 against r²SCAN": {"on_each_member's_sign": {"agree": 3, "disagree": 0}, "on_each_pair's_order": {"agree": 3, "disagree": 0}, "mean_difference": 0.147, "mean_absolute_difference_as_percent_of_the_mean_size": 5.9, "mean_absolute_difference_in_changes_between_members_as_percent_of_their_mean_size": 2.9}, "DD-RSH-CAM against r²SCAN": {"on_each_member's_sign": {"agree": 3, "disagree": 0}, "on_each_pair's_order": {"agree": 3, "disagree": 0}, "mean_difference": 0.213, "mean_absolute_difference_as_percent_of_the_mean_size": 8.6, "mean_absolute_difference_in_changes_between_members_as_percent_of_their_mean_size": 3.2}}}, {"quantity": "the acceptor level, at which it turns negative, in eV above the valence-band top", "methods_and_checks": ["Each member is one guest atom in a supercell at one k-point, corrected for the cell's size, and usually by a larger cell in r²SCAN, which in narrow gaps has four. With VASP its structures were searched for in PBEsol and relaxed in r²SCAN, with rVV10 where that is named. The hybrids HSE06 and DD-RSH-CAM, in our DFT code, start mainly from those and from each other's, and r²SCAN's levels are set against HSE06's band edges, so the three aren't independent. Spin–orbit coupling is left out. Where an element has several sites, members may be on different ones. A value that isn't settled is left out, and the members' own records have further doubts. On 104 measured levels r²SCAN was 14% of the gap off on average, which passed our mark. It missed on 3d metals on a site and in Ge. On 105 measured levels HSE06 was 13% of the gap off on average, which passed our mark. It missed on 3d metals on a site, on interstitials and in Ge. On 98 measured levels DD-RSH-CAM was 16% of the gap off on average, which passed our mark. It missed on 3d metals on a site, on interstitials, in Ge, on single acceptors, on interstitial hydrogen and on 3d metals. The tests of the method as it's run here weren't blind: the calculation, and our rules for which values count, were refined after results on those cases had been seen, though nothing was fitted to them. In earlier blind tests against measurement, all three passed our mark on hydrogen and missed it on single donors, and r²SCAN passed it on 3d metals and missed it on single acceptors. A level in the gap is never negative, so the tally of signs says nothing here."], "members": [{"member": "SiC (F-43m)", "r²SCAN": 1.86, "HSE06": 1.7, "DD-RSH-CAM": 1.85}, {"member": "SiC (P6_3mc)", "r²SCAN": 1.81, "HSE06": 1.67, "DD-RSH-CAM": 1.81}, {"member": "C (Fd-3m)", "r²SCAN": 1.2, "HSE06": 0.94, "DD-RSH-CAM": 1.12}, {"member": "Si2CN4 (Aea2)", "note": "In DD-RSH-CAM a state came from a start with a further trapped hole, which r²SCAN wasn't given.", "r²SCAN": 2.16, "HSE06": 2.14, "DD-RSH-CAM": 3.36}], "agreement": {"margin": 0.05, "all methods": {"on_each_member's_sign": {"agree": 4, "disagree": 0}, "on_each_pair's_order": {"agree": 5, "disagree": 0, "too_close_to_tell": 1}}, "HSE06 against r²SCAN": {"on_each_member's_sign": {"agree": 4, "disagree": 0}, "on_each_pair's_order": {"agree": 5, "disagree": 0, "too_close_to_tell": 1}, "mean_difference": -0.145, "mean_absolute_difference_as_percent_of_the_mean_size": 8.3, "mean_absolute_difference_in_changes_between_members_as_percent_of_their_mean_size": 25.3}, "DD-RSH-CAM against r²SCAN": {"on_each_member's_sign": {"agree": 4, "disagree": 0}, "on_each_pair's_order": {"agree": 5, "disagree": 0, "too_close_to_tell": 1}, "mean_difference": 0.277, "mean_absolute_difference_as_percent_of_the_mean_size": 18.3, "mean_absolute_difference_in_changes_between_members_as_percent_of_their_mean_size": 131.4}}}, {"quantity": "formation energy from the elements at 0 K, with the Fermi level in mid-gap, in eV", "methods_and_checks": ["The guest comes from its element at 0 K, and any atom that it replaces returns to its own, so no compound limits their chemical potentials. The Fermi level is in the middle of HSE06's gap, and each method has its own lowest charge there. The elements have r²SCAN's structures and magnetic orders in each method, but for weak moments and moves worth under 0.05 eV, and any change that r²SCAN found in a larger supercell is added in each. Unless it's noted otherwise, the r²SCAN and rev-vdW-DF2 values are VASP's, shifted by our DFT code's difference from it on single points in r²SCAN. The HSE06 value comes from the same code and supercells as its levels, with no dispersion forces. The rev-vdW-DF2 value comes from single points in VASP on r²SCAN's structures and spins, at each charge within 0.5 eV of the lowest in r²SCAN. HSE06's and rev-vdW-DF2's formation energies haven't been checked against measurements."], "members": [{"member": "SiC (F-43m)", "note": "The charge in mid-gap is +1 in r²SCAN, +2 in HSE06, +2 in rev-vdW-DF2.", "r²SCAN": 5.62, "HSE06": 5.65, "rev-vdW-DF2": 5.29}, {"member": "SiC (P6_3mc)", "r²SCAN": 5.83, "HSE06": 5.83, "rev-vdW-DF2": 5.53}, {"member": "C (Fd-3m)", "r²SCAN": 3.69, "HSE06": 3.7, "rev-vdW-DF2": 3.52}, {"member": "Si2CN4 (Aea2)", "note": "The charge in mid-gap is −1 in r²SCAN, −2 in rev-vdW-DF2. In DD-RSH-CAM a state came from a start with a further trapped hole, which r²SCAN wasn't given.", "r²SCAN": 2.06, "rev-vdW-DF2": 1.94}], "agreement": {"margin": 0.1, "all methods": {"on_each_member's_sign": {"agree": 4, "disagree": 0}, "on_each_pair's_order": {"agree": 6, "disagree": 0}}, "rev-vdW-DF2 against r²SCAN": {"on_each_member's_sign": {"agree": 4, "disagree": 0}, "on_each_pair's_order": {"agree": 6, "disagree": 0}, "mean_difference": -0.23, "mean_absolute_difference_as_percent_of_the_mean_size": 5.3, "mean_absolute_difference_in_changes_between_members_as_percent_of_their_mean_size": 5.7}, "HSE06 against r²SCAN": {"on_each_member's_sign": {"agree": 3, "disagree": 0}, "on_each_pair's_order": {"agree": 3, "disagree": 0}, "mean_difference": 0.0133, "mean_absolute_difference_as_percent_of_the_mean_size": 0.3, "mean_absolute_difference_in_changes_between_members_as_percent_of_their_mean_size": 1.4}}}]}